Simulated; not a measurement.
{"formula": "Ba2Au6AlSi", "space_group": "Immm", "property": "relaxed structure and formation energy", "method": {"name": "r²SCAN", "program": "dft", "known_error": "On alloys and other crystals with few anions or none in our tests, it missed measured formation enthalpies by 0.05 eV per atom and volumes by 1.5% on average. Its competing phases and elements may have used any of our builds. Put on one zero, their energies agreed within 0.13 meV per atom in nine of ten, but about one magnetic run in fifty ended in another state."}, "notes": ["A learned potential took the relaxation's first steps, and DFT finished it. No distortion of lower symmetry was looked for, except any that an order of spins or orbitals brings, so the crystal may be unstable against one.", "The values with spin–orbit coupling rest on a further run, with no atom moved. All the others leave it out.", "The hull is built from a list of measured and predicted phases of these elements, in the same method. Most of those were relaxed by a learned potential and then loosely by DFT, which in a few left the potential's cell as it was.", "In our tests the cohesive energies of 22 transition metals missed by 0.4 eV per atom on average, and a compound carries its elements' errors in proportion.", "The states at the Fermi level are averaged over about 0.1 eV.", "A label such as Au1 counts that element's sites, in the structure's order.", "The formation energy is relative to bcc Ba, fcc Au, fcc Al and diamond Si.", "Our list of phases has no other structure of this formula, so none was compared."], "structure": {"cell": {"a": 6.859, "b": 7.03, "c": 10.167}, "sites": [["Ba", "4i", 0, 0, 0.2115], ["Au", "4j", 0.5, 0, 0.2544], ["Au", "8n", 0.2945, 0.2983, 0], ["Al", "2b", 0, 0.5, 0.5], ["Si", "2d", 0.5, 0, 0.5]], "relaxed_in": "r²SCAN", "before_relaxation": {"source": "a calculated one from the Alexandria database", "space_group": "Immm", "cell": {"a": 6.916, "b": 7.104, "c": 10.232}, "sites": [["Ba", "4i", 0, 0, 0.2122], ["Au", "4j", 0.5, 0, 0.2541], ["Au", "8n", 0.2926, 0.2965, 0], ["Al", "2b", 0, 0.5, 0.5], ["Si", "2d", 0.5, 0, 0.5]]}}, "values": {"formation_energy_eV_per_atom": -0.588, "energy_above_hull_meV_per_atom": 72, "cohesive_energy_eV_per_atom": 3.88, "band_gap_eV": 0.0, "states_at_fermi_level_per_eV_per_atom": 0.3, "unenhanced_sommerfeld_coefficient_mJ_per_K2_per_mol_of_atoms": 0.7, "density_g_per_cm3": 10.24, "volume_Å3_per_atom": 24.51, "magnetic_order": "none", "formation_energy_with_spin_orbit_eV_per_atom": -0.581, "band_gap_with_spin_orbit_eV": 0.0, "states_at_fermi_level_with_spin_orbit_per_eV_per_atom": 0.31, "dimensions_of_bonding": 3, "is_polar": false, "nearest_neighbours_Å": {"Au–Si": 2.47, "Au–Al": 2.53, "Ba–Au": 3.46}, "neighbours": {"Ba": "12 Au at 3.46 to 3.62 Å", "Au1": "1 Si at 2.50 Å, 1 Al at 2.59 Å (Si–Au–Al 180°), 4 Ba (2 at 3.46 and 2 at 3.53 Å) and 4 Au at 3.51 Å", "Au2": "1 Si at 2.47 Å, 1 Al at 2.53 Å, 2 Au at 2.82 and 2.84 Å and 4 Ba (2 at 3.55 and 2 at 3.62 Å) [4 more Au at 3.51 to 3.62 Å]", "Al": "6 Au (4 at 2.53 and 2 at 2.59 Å) [octahedron, angles 68 to 112°]", "Si": "6 Au (4 at 2.47 and 2 at 2.50 Å) [octahedron, angles 70 to 110°]"}, "lowest_mixture_of_other_formulas": [{"formula": "BaAu3Si", "space_group": "P4/nmm", "share_of_atoms": 0.5, "formation_energy_eV_per_atom": -0.612, "structure_is_from": "OQMD"}, {"formula": "BaAu5Al2", "space_group": "Pnma", "share_of_atoms": 0.2, "formation_energy_eV_per_atom": -0.625, "structure_is_by_analogy": true}, {"formula": "BaAu2", "space_group": "P6/mmm", "share_of_atoms": 0.15, "formation_energy_eV_per_atom": -0.816, "structure_is_from": "the Materials Project"}, {"formula": "BaAu3Al2", "space_group": "Pnma", "share_of_atoms": 0.15, "formation_energy_eV_per_atom": -0.714, "structure_is_by_analogy": true}], "energy_above_that_mixture_meV_per_atom": 72}, "notes_on_the_results": {"notes": ["No lower state came from starting with parallel spins."]}, "run_times": {"relaxation_and_ground_state": ["The learned potential PET-MAD, first guess at the structure, which DFT may not use (10 atoms): 16 s on 4 vCPUs (AMD EPYC).", "r²SCAN single point, 5 runs (10 atoms): from 9 s (5×5×5 k-mesh, light settings) to 31 s (384 k-points) on 4 vCPUs (AMD EPYC), summing to 92 s.", "r²SCAN relaxation, 2 runs (10 atoms, 4 steps): 13 s (180 k-points) and 16 s (384 k-points) on 16 vCPUs (AMD EPYC).", "r²SCAN single point with band energies (10 atoms, 200 k-points, bands at 176 k-points): 19 s on 16 vCPUs (AMD EPYC).", "r²SCAN single point with density of states (10 atoms, 75 k-points, 600-point k-mesh for the density of states): 12 s on 16 vCPUs (AMD EPYC).", "r²SCAN+SOC single point with density of states (10 atoms, 75 k-points, 600-point k-mesh for the density of states): 38 s on 16 vCPUs (AMD EPYC).", "Together these used 33 vCPU-minutes."]}}